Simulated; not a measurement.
{"property": "binding of a point defect to a dislocation", "host": "GaN", "host_structure": "wurtzite", "dislocation": "perfect basal screw dislocation", "burgers_vector": "1/3⟨11-20⟩, 3.18 Å long", "line": "⟨11-20⟩", "form": "shuffle set, in the middle of a six-membered ring (rings as seen along the line)", "defect": "Al in place of Ga", "series": ["Substitutes for Ga, and its vacancy, at the perfect basal screw dislocation (shuffle set) in GaN, by defect", "Al in place of Ga at the dislocations of GaN, by dislocation"], "definition": "The defect's energy in the perfect crystal less that at its best place found at the core, each over the same cell without it, so that a positive value means attraction. The defect is defined by the atoms added and removed, and may take any shape. The main value has the Fermi level at the middle of each method's own gap, and on each side the charge that HSE06 makes stable there, among those found. The cores' own bands keep their filling.", "cell": "A periodic cell of 576 atoms, 12.7 Å long along the line, has two straight dislocations of opposite sign. Each lies 16 Å from the nearest other, and the cell was strained to cancel its mean stress, except along the line. They were begun undissociated, and the cell is too small for widely split partials. One dislocation takes the defect.", "method": "Plane-wave PAW DFT in our DFT code, at 0 K, with no vibrations or spin–orbit coupling. Every run has a cutoff of 330 eV (the middle of its fade, and below the program's default for many elements) and Gaussian smearing of 0.01 eV. r²SCAN relaxed the structures, at its own lattice. The values in HSE06 and a dielectric-dependent r²SCAN hybrid (18.4% exact exchange, which is 1/ε∞ in r²SCAN) are single points on those. Each supercell's energy follows our DFT code's search for lower electronic states, magnetic ones included. The reference is a perfect supercell of 576 atoms with the same length along the line. Forces are under 0.02 eV/Å, at the k-point (¼, ¼, ¼). Charged cells have Kumagai and Oba's correction, with r²SCAN's static permittivity (a mean of 9.9), and the two cells are aligned by the potential at the atoms farthest from the cores. A charge counts only where our own test finds its carriers bound to the defect, and not spread through the cell or along a core. A carrier that only a hybrid's own relaxation would trap is missed.", "search": "At the core the learned potential PET-MAD made 57 relaxations, from unlike sites and from random leaps. At each charge of the main search another learned potential relaxed 34 starts. DFT relaxed 12 structures: the lowest of those and some sites picked for their strain or bonding, and at other charges its own lowest and some with a bond opened. The perfect crystal was searched likewise, with 3 in DFT.", "known_errors": "This kind of calculation missed its small check against measurements. In Si, r²SCAN binds neutral O 44% and neutral B 90% more strongly than measured, and neutral Au 53% more weakly, though measurements average over sites. A weaker check of sites, mostly against images of nitride alloys, passed with 9 of 10: in eight cases in GaN, AlN and diamond (four from one experiment) r²SCAN puts the solute on the observed side of the core, as its size alone would, and in GaN it picks the dislocation that gathers more Al, but not the one that gathers more Mg. Binding energies in other hosts, and the charge levels, are unchecked. In 15 repeats, a cell with 1.8 times the atoms changed r²SCAN's binding by 0.025 eV (3%) on average, and by up to 0.08 eV (20%) for a charged dopant in GaAs. In 5, a longer line changed it by 0.016 eV (1%) on average. In 29 random cases, two searches from different seeds, one twice as wide and neither with exchanges of atoms, gave main values within 0.05 eV in 25. For a vacancy and an interstitial in SiC they differed by 0.6 and 0.7 eV (19 and 66%). In 6 cases the energy at some charge differed by over 0.1 eV, so the other charges and the levels are less sure. On 67 bindings in 14 semiconductors, r²SCAN in VASP differed by 0.024 eV (2%) on average, and at most by 0.18 eV (43%), for Cu in InP. That leaves out five in which VASP ended in another spin state, and those in which it gave no value. In 58 tests of r²SCAN, PBEsol and RPBE on small cells, these settings gave forces within 0.5% of those at 600 eV with the default cores.", "doubts": ["Some of these results are doubtful; see the notes after them."], "charge": {"at_the_core": 0, "in_the_perfect_crystal": 0}, "binding_energy_eV": {"r²SCAN": -0.02, "HSE06": -0.01, "dielectric-dependent r²SCAN hybrid": -0.01}, "agreement": "At least one is within 0.03 eV of zero, so the sign is unsure. They span 0.01 eV, or 75% of their mean size.", "by_charge": {"+2": {"r²SCAN at the core": "leaves holes in a band", "r²SCAN in the perfect crystal": "leaves holes in a band"}, "0": {"r²SCAN at the core": "4 N at 1.87–1.94 Å, 0.0 μB", "r²SCAN in the perfect crystal": "4 N at 1.89–1.90 Å, 0.0 μB", "binding_eV": {"r²SCAN": -0.02, "HSE06": -0.01}}, "−2": {"r²SCAN at the core": "leaves electrons in a band", "r²SCAN in the perfect crystal": "leaves electrons in a band"}}, "charge_levels": {"about": "Transitions between the charges that count, in eV above the perfect crystal's valence edge, so with no shallow, hydrogen-like ones. HSE06 has only the charges that r²SCAN makes stable in or near its gap, at the core or in the crystal. The core's are given only within the window in which the clean core stays neutral, as judged by the clean array's bands and by opening a bond to trap two carriers, with like trials of one. Here it's narrowed by a deeper trap, which separate runs found by relaxing a guest's charged form without the guest.", "r²SCAN": {"crystal's_gap": 2.37, "in_the_perfect_crystal": "none found", "window": [0.16, 2.15], "at_the_core": "none found", "binding_eV_with_the_Fermi_level_at_the_window's_ends": [-0.02, -0.02]}, "HSE06": {"crystal's_gap": 3.21, "in_the_perfect_crystal": "none found", "window": [0.24, 2.98], "at_the_core": "none found", "binding_eV_with_the_Fermi_level_at_the_window's_ends": [-0.01, -0.01]}}, "by_place": {"about": "r²SCAN's binding at each unlike place that it relaxed, with the charge 0 there and in the perfect crystal.", "columns": ["x from the core's middle (Å)", "y", "the clean site's volume (% over the crystal's)", "nearest atoms", "binding (eV)"], "rows": [[7.5, -8.6, 0.0, "4 N at 1.90 Å", 0.0, "between the dislocations"], [-3.6, 1.8, 0.1, "4 N at 1.87–1.94 Å", -0.02], [2.0, -3.4, -0.1, "4 N at 1.87–1.95 Å", -0.02], [2.0, 1.8, -0.8, "4 N at 1.90–1.93 Å", -0.04], [-0.8, 1.8, 2.1, "4 N at 1.84–2.06 Å", -0.09], [1.0, -0.8, 2.1, "4 N at 1.92–2.00 Å", -0.19]]}, "structures_in_r²SCAN": {"about": "Of the main states. Atoms are given in Å from the guest, with z along the line, and at the core y normal to (0001). The crystal's nearest neighbours are 1.95 Å apart. A Löwdin charge depends on its basis, and suits only a comparison of the two places.", "clean_core": {"period_ang": 3.18, "in_6.37_ang_of_line": {"rings_of_3_4_5_or_7_atoms": {}, "atoms_without_their_four_usual_neighbours": {}}, "shortest_and_longest_bonds_ang": {"Ga–N": [1.9, 2.14]}, "least_and_greatest_bond_angle_deg": [91, 130]}, "at_the_core": {"ang_from_the_core's_middle": 4.0, "clean_site's_Voronoi_volume_percent_over_the_crystal's": 0.1, "clean_site's_neighbours": {"N": 4}, "electron's_potential_energy_at_the_clean_site_over_the_far_atoms'_eV": 0.03, "nearest_atoms": "4 N at 1.87–1.94 Å", "ang_off_its_site": 0.01, "host_atoms_that_moved_over_0.3_bonds": 0, "Lowdin_charge_e": 1.1, "moment_added_to_the_cell_muB": 0.0, "atoms": ["Al 0.00 0.00 0.00", "N -0.91 -0.63 -1.50", "N 1.75 -0.66 -0.16", "N 0.03 1.90 -0.14", "N -0.91 -0.63 1.60", "Ga -0.89 -2.58 -1.18", "Ga -0.90 2.58 1.44", "Ga 2.81 -0.02 1.29", "Ga -2.75 0.00 -1.49", "Ga 0.00 0.00 -3.16", "Ga 1.86 2.56 -0.34", "Ga 0.00 0.00 3.19", "Ga 1.84 -2.56 0.53", "Ga -2.74 0.00 1.69", "Ga -0.90 2.58 -1.73", "N 0.04 -3.24 0.46", "Ga -0.89 -2.57 2.00", "Ga 2.81 -0.02 -1.88"]}, "in_the_perfect_crystal": {"nearest_atoms": "4 N at 1.89–1.90 Å", "ang_off_its_site": 0.0, "host_atoms_that_moved_over_0.3_bonds": 0, "Lowdin_charge_e": 1.11, "moment_added_to_the_cell_muB": 0.0, "relaxation_volume_from_the_cell's_pressure_ang3": -2.0, "atoms": ["Al 0.00 0.00 0.00", "N 1.79 -0.62 0.00", "N -0.90 -0.62 1.55", "N -0.90 -0.62 -1.55", "N 0.00 1.90 0.00", "Ga 1.83 -2.58 0.00", "Ga -0.92 -2.58 -1.59", "Ga -0.92 -2.58 1.59", "Ga -0.91 2.59 1.58", "Ga -0.91 2.59 -1.58", "Ga 1.83 2.59 0.00", "Ga -2.75 0.00 1.59", "Ga 2.75 0.00 -1.59", "Ga 2.75 0.00 1.59", "Ga -2.75 0.00 -1.59", "Ga 0.00 0.00 3.17", "Ga 0.00 0.00 -3.17", "N 0.00 -3.23 0.00"]}}, "notes_on_the_results": {"doubts": ["The defect is hardly bound or is repelled, so the value is only that of the best place tried, 4 Å from the core's middle, and would tend to zero farther out."]}, "run_times": ["r²SCAN relaxation of the host alone in the dipole's cell, with a search for lower electronic states, in our DFT code (576 atoms): 417 s on 32 vCPUs (AMD EPYC).", "a search of a defect's sites and shapes, with the learned potential PET-MAD, 2 runs (576 atoms): 297 to 429 s each on 16 vCPUs (AMD EPYC).", "r²SCAN relaxation of the defect in the dipole's cell, with a search for lower electronic states, in our DFT code, 12 runs (576 atoms): 454 to 1,591 s each on 32 vCPUs (AMD EPYC, Intel Xeon).", "relaxations with a learned potential, and not DFT, 6 runs (576 atoms): 4 to 8 s each on one shared H100.", "HSE06 single point of the defect in the dipole's cell, with a search for lower electronic states, in our DFT code (576 atoms): 62 s on one H100.", "HSE06 single point of the host alone in the dipole's cell, with a search for lower electronic states, in our DFT code (576 atoms): 57 s on one H200.", "r²SCAN relaxation of carriers that the clean core traps, in the dipole's cell, with a search for lower electronic states, in our DFT code, 4 runs (576 atoms): 450 to 2,179 s each on 32 vCPUs (AMD EPYC, Intel Xeon).", "dielectric-dependent r²SCAN hybrid single point of the defect in the dipole's cell, with a search for lower electronic states, in our DFT code (576 atoms): 75 s on one H100.", "dielectric-dependent r²SCAN hybrid single point of the host alone in the dipole's cell, with a search for lower electronic states, in our DFT code (576 atoms): 71 s on one H200.", "r²SCAN relaxation of the host alone in the perfect supercell, with a search for lower electronic states, in our DFT code (576 atoms): 513 s on 32 vCPUs (AMD EPYC).", "r²SCAN relaxation of the defect in the perfect supercell, with a search for lower electronic states, in our DFT code, 3 runs (576 atoms): 457 to 1,041 s each on 32 vCPUs (AMD EPYC, Intel Xeon).", "HSE06 single point of the defect in the perfect supercell, with a search for lower electronic states, in our DFT code (576 atoms): 60 s on one H100.", "HSE06 single point of the host alone in the perfect supercell, with a search for lower electronic states, in our DFT code (576 atoms): 57 s on one H200.", "dielectric-dependent r²SCAN hybrid single point of the defect in the perfect supercell, with a search for lower electronic states, in our DFT code (576 atoms): 76 s on one H100.", "dielectric-dependent r²SCAN hybrid single point of the host alone in the perfect supercell, with a search for lower electronic states, in our DFT code (576 atoms): 70 s on one H200."]}